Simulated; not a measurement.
{"formula": "NiCoMnS3", "space_group": "P2_1/m", "property": "electric field gradients and quadrupole couplings", "method": {"name": "r²SCAN+rVV10", "program": "our DFT code", "known_error": "In our tests on 74 crystals, none a known magnet or with a U, 83 quadrupole couplings lay typically 10% from the measured ones, but small ones can be far off, and in four salts with nearly degenerate d orbitals Fe's Mössbauer splittings were mostly 1.6 to 3 times too large."}, "notes": ["The gradients are for atoms at rest. Vzz is the tensor's principal value of largest size. A coupling is the size of eQVzz/h, for the isotope's tabulated quadrupole moment Q (Stone, IAEA, INDC(NDS)-0833, 2021). A site's number counts its element's sites in the structure's order.", "The gradient at Ni is less sure than the known error says. In our repeats of gradients over 0.3 × 10²¹ V/m² that passed our other checks, our DFT code's and VASP's sizes differed by over a quarter at 17 of 48 sites of Ni and 12 of 44 of Ir, against 4% of all others.", "The gradients are those of the magnetic state, whose order, uneven filling of the orbitals or slight distortion can give a site a gradient or an asymmetry that the structure's symmetry forbids. Where it makes a site's atoms differ, the largest is given. An NQR line leaves out the hyperfine field of that order, which would split it.", "The remaining notes are on the crystal's structure and ground state.", "Without a U, r²SCAN+rVV10 can turn an insulating sulfide or selenide with moments into a metal, as r²SCAN did GaV₄S₈ in our tests, though most such metals had no gap in HSE06 either.", "r²SCAN+rVV10 can give a metal moments that are too large, or that the real one lacks, and can choose the wrong order."], "caution": "Some of these results are doubtful; see the notes after them.", "values": {"sites": {"Ni": {"Vzz_1e21_V_per_m2": 3.38, "asymmetry": 0.95, "isotope": "61Ni", "quadrupole_coupling_size_MHz": 13.2, "highest_NQR_line_MHz": 7.54}, "Co": {"Vzz_1e21_V_per_m2": -5.1, "asymmetry": 0.51, "Vzz_axis": "at 89° to its shortest bond (to S)", "isotope": "59Co", "quadrupole_coupling_size_MHz": 51.8, "highest_NQR_line_MHz": 10.8}, "Mn": {"Vzz_1e21_V_per_m2": -1.36, "asymmetry": 0.65, "isotope": "55Mn", "quadrupole_coupling_size_MHz": 10.9, "highest_NQR_line_MHz": 3.05}, "S1": {"Vzz_1e21_V_per_m2": -3.32, "asymmetry": 0.51, "isotope": "33S", "quadrupole_coupling_size_MHz": 5.58, "highest_NQR_line_MHz": 2.91}, "S2": {"Vzz_1e21_V_per_m2": -3.55, "asymmetry": 0.25, "isotope": "33S", "quadrupole_coupling_size_MHz": 5.96, "highest_NQR_line_MHz": 3.01}, "S3": {"Vzz_1e21_V_per_m2": 1.91, "asymmetry": 0.63, "isotope": "33S", "quadrupole_coupling_size_MHz": 3.2, "highest_NQR_line_MHz": 1.7}}}, "structure": {"cell": {"a": 6.453, "b": 3.438, "c": 9.217, "beta": 99.8}, "sites": [["Ni", "2e", 0.0621, 0.25, 0.4173], ["Co", "2e", 0.6032, 0.25, 0.0832], ["Mn", "2e", 0.2349, 0.25, 0.7005], ["S", "2e", 0.5688, 0.25, 0.8382], ["S", "2e", 0.7314, 0.25, 0.4943], ["S", "2e", 0.937, 0.25, 0.1778]], "relaxed_in": "r²SCAN+rVV10", "starting_structure": "a calculated one from the Open Quantum Materials Database"}, "ground_state": {"method": "r²SCAN+rVV10", "program": "our DFT code", "energy_above_hull_meV_per_atom": 172, "magnetic_order": "antiferromagnetic", "kind_of_order_is_decided_in_this_method": false}, "notes_on_the_results": {"notes": ["By Löwdin's projections, Co's d orbitals hold 7.74 electrons, and dxy + dx²−y² − (dxz + dyz)/2 − dz² is −0.22, with z along the axis of Vzz. These counts move charge from anions to cations, so they compare only between sites with like neighbours, and to about 0.03 electron. A positive imbalance makes Vzz more positive, but uneven p orbitals, which aren't counted, often outweigh it.", "At Ni, Mn, S1, S2 and S3, a coarser mesh of k-points may change the gradient by up to a quarter, or by 0.04 × 10²¹ V/m² where it is small.", "Where the asymmetry is near 1, Vzz's sign and axis say little.", "The remaining notes are on the crystal's structure and ground state.", "The magnetic order is undecided, since the lowest states are too close to rank with confidence."]}, "run_times": {"this_property": ["Our DFT code, r²SCAN+rVV10 single point with electric field gradients, 2 runs (24 atoms, spin-polarised): 81 s (216 k-points) and 3.0 min (480 k-points) on 16 vCPUs (AMD EPYC).", "Our DFT code, r²SCAN+rVV10 single point (24 atoms, 216 k-points, spin-polarised): 2.3 min on 16 vCPUs (AMD EPYC).", "Together these used 1.8 vCPU-hours."]}}